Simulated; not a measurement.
{"reaction": "NiMe2(cod) → NiMe2 + cod", "what": "Loss of cod from (1,5-cyclooctadiene)dimethylnickel as a neutral molecule, in the gas", "ligands": {"Me": "methyl", "cod": "1,5-cyclooctadiene"}, "about": "Each species is calculated as one uncharged molecule in vacuum, in its lowest form found, whatever its form in a real solid, liquid or vapour. Molecules are chosen to fill series, and some have never been made.", "series": ["Loss of cod from MMe2(cod) as a neutral molecule, in the gas"], "method": {"program": "The DFT code, in Gaussian basis sets, with all electrons and scalar relativity (X2C).", "structures": "Shapes, conformers and spins were searched with the learned potential OrbMol-v2. The lowest few of each spin were then relaxed in PBE0-D3(BJ), which also gave the harmonic vibrations. That used x2c-TZVPPall on C and H, and the energies' basis on other atoms.", "energies": "Single points on those structures, each with a search for lower electronic states, in x2c-TZVPPall (quadruple zeta from K on) with added diffuse functions, and with no counterpoise correction. Open shells are unrestricted, and so is a singlet where that lowers it. Each species has the spin that is lowest in ωB97M-V, which is the main method. ωB97M(2) is a double hybrid. Its second-order term can fail badly for a partly filled d shell, above all in the first row.", "CCSD(T)": "On restricted Hartree–Fock orbitals, in x2c-TZVPPall, plus MP2's change on going to x2c-QZVPPall with added diffuse functions. Hf to Hg instead have cc-pwCVTZ-PP and cc-pwCVQZ-PP, with core potentials. The valence is correlated, with any shells just under it, and the rest is frozen. It isn't extrapolated to a complete basis.", "thermal_terms": "An ideal gas at 1 bar, of rigid rotors with PBE0-D3(BJ)'s unscaled harmonic vibrations. The entropy of modes under about 100 cm⁻¹ is damped by Grimme's formula. Only one conformer counts, so entropies and free energies of floppy molecules are rough. All the methods share these terms, and the spin–orbit shift.", "charges_and_bond_orders": "Intrinsic charges and spin populations come from the DFT code's own form of intrinsic atomic orbitals, and bond orders are Wiberg–Mayer indices in similar orbitals.", "spin_orbit_coupling": "Only degenerate radicals' first-order lowering is counted, from their PBE0 orbitals, or for a free atom from the DFT code's built-in PBE atom."}, "check_against_measurements": "This reaction counts as unchecked, as the check had too few cases like it. On 25 measured binding enthalpies of neutral ligands (mostly CO on transition metals, and amines and ethers on group 13), ωB97M-V is off by a mean of 13 kJ/mol (12%), and misses the marks that were set beforehand.", "check_of_the_search": "Of 139 random reactions that were searched again, with 2.5 times the effort and other random starts, 0 of 263 species and 2 of 32 saddles came out over 4 kJ/mol lower. The largest fall in a barrier was 41 kJ/mol (13%). The reaction enthalpies moved by a mean of 0.1 kJ/mol (0.04%). That leaves out 1 whose repeat hadn't ended.", "doubts": ["Some of these results are doubtful; see the notes after them."], "products_less_reactants": {"enthalpy_at_298_K_kJ_per_mol": {"ωB97M-V": 140.9, "PBE0-D3(BJ)": 143.3, "r²SCAN-D4": 212.5, "ωB97M(2)": 308.5, "CCSD(T)": 230.9}, "agreement": "The 5 values agree on its sign. They span 168 kJ/mol, or 119% of ωB97M-V's.", "its_parts_kJ_per_mol": {"ωB97M-V electronic energy": 151.9, "spin–orbit shift": 0.0, "PBE0-D3(BJ) zero-point energy": -15.9, "heating to 298 K": 4.9}, "PBE0-D3(BJ)_entropy_at_298_K_J_per_mol_K": 224, "ωB97M-V_Gibbs_energy_at_1_bar_kJ_per_mol": {"298 K": 74, "500 K": 30, "700 K": -12}, "D3(BJ)_dispersion's_part_of_PBE0's_value_kJ_per_mol": 24.3}, "the_broken_bond_in_PBE0-D3(BJ)": {"ligand": "cod", "binds": "by 4 of its 4 possible donor atoms", "distances_Å": {"Ni–C": [2.121, 2.123, 2.155, 2.157]}, "sum_of_those_bonds'_orders": 1.0, "ligand's_intrinsic_charge_e": -0.06, "ligand's_Bader_charge_e": 0.03, "electronic_energy_to_part_the_unrelaxed_fragments_kJ_per_mol": 291, "their_relaxation_afterwards_kJ_per_mol": {"the rest": -104, "the ligand": -32}}, "ceilings_on_the_rate": {"method": "A rough ceiling, as no path was searched: the equilibrium constant, times the rate at which the two products would rejoin if every collision of hard spheres 5 Å across did so, and at most kT/h. A barrier to rejoining, a change of spin or the need to line up makes the real rate lower, perhaps by powers of ten. It's the forward rate alone, in the high-pressure limit, so a small molecule at a reactor's pressure can be far slower, and a surface far faster. The rates aren't checked against measurements, and an error of 10 kJ/mol changes one 8-fold at 300 °C. The methods share their entropies, whose error can be tenfold too, and isn't in the spread.", "200 °C": {"log10_of_the_rate_per_s": {"ωB97M-V": 5.8, "PBE0-D3(BJ)": 5.5, "r²SCAN-D4": -2.1, "ωB97M(2)": -12.7, "CCSD(T)": -4.2}, "spread_across_methods_in_powers_of_ten": 18.5, "in_ωB97M-V": {"set_by": "the products' parting", "ΔH_kJ_per_mol": 140, "log10_of_the_prefactor_of_exp(−ΔH/RT)_per_s": 21.2}}, "300 °C": {"log10_of_the_rate_per_s": {"ωB97M-V": 8.4, "PBE0-D3(BJ)": 8.1, "r²SCAN-D4": 1.8, "ωB97M(2)": -6.9, "CCSD(T)": 0.2}, "spread_across_methods_in_powers_of_ten": 15.3, "in_ωB97M-V": {"set_by": "the products' parting", "ΔH_kJ_per_mol": 139, "log10_of_the_prefactor_of_exp(−ΔH/RT)_per_s": 21.0}}, "400 °C": {"log10_of_the_rate_per_s": {"ωB97M-V": 10.2, "PBE0-D3(BJ)": 10.0, "r²SCAN-D4": 4.6, "ωB97M(2)": -2.9, "CCSD(T)": 3.2}, "spread_across_methods_in_powers_of_ten": 13.0, "in_ωB97M-V": {"set_by": "the products' parting", "ΔH_kJ_per_mol": 138, "log10_of_the_prefactor_of_exp(−ΔH/RT)_per_s": 20.8}}}, "species": [{"species": "NiMe2(cod)", "name": "(1,5-cyclooctadiene)dimethylnickel", "formula": "C10H18Ni", "spin": "singlet", "spins_tried": ["singlet", "triplet"], "starts_relaxed": {"by the learned potential": 82, "by DFT, until clearly higher": 6}, "in_PBE0-D3(BJ)": {"bonds_to_the_centre": [{"ligand": "Me", "count": 2, "distances_Å": {"Ni–C": 1.921}, "bond_order": 0.67, "relaxed_force_constant_N_per_m": 202, "ligand's_intrinsic_charge_e": -0.36}, {"ligand": "cod", "count": 1, "binds": "by 4 of its 4 possible donor atoms", "distances_Å": {"Ni–C": [2.121, 2.123, 2.155, 2.157]}, "sum_of_those_bonds'_orders": 1.0, "ligand's_intrinsic_charge_e": -0.06}], "angles_degrees": {"C–Ni–C": [85], "C–Ni–cod": [138]}, "centre's_charge_e": {"intrinsic": 0.77, "Bader": 0.57}, "dipole_moment_D": 4.0, "highest_filled_level_eV": -5.97, "orbital_gap_eV": 5.0, "zero_point_energy_kJ_per_mol": 671.8, "entropy_at_298_K_J_per_mol_K": 446, "strongest_harmonic_infrared_bands_[cm⁻¹,km/mol]": [[3007, 125], [3027, 64], [3076, 73], [3085, 63], [3126, 84]], "atoms_Å": "Ni 0.000 0.000 0.000; C 0.354 -0.189 -1.878; H 1.119 0.522 -2.211; H 0.668 -1.195 -2.160; H -0.573 0.030 -2.418; C -0.801 -1.738 -0.162; H -1.371 -1.868 -1.083; H -1.456 -1.952 0.689; H 0.007 -2.477 -0.166; C 1.570 0.302 2.449; C 1.904 1.609 1.720; C 1.404 1.606 0.303; C 0.211 2.107 -0.126; C -0.872 2.694 0.730; C -1.075 1.951 2.055; C -0.922 0.464 1.894; C 0.221 -0.250 2.097; H 2.314 -0.452 2.183; H 1.655 0.440 3.534; H 1.502 2.467 2.259; H 2.988 1.740 1.711; H 2.130 1.340 -0.457; H 0.082 2.243 -1.193; H -0.675 3.757 0.917; H -1.801 2.658 0.157; H -0.386 2.319 2.815; H -2.078 2.163 2.429; H -1.842 -0.098 1.775; H 0.130 -1.328 2.166"}}, {"species": "NiMe2", "name": "dimethylnickel", "formula": "C2H6Ni", "spin": "triplet", "⟨S²⟩_in_ωB97M-V": 2.006, "spins_tried": ["singlet", "triplet"], "electronic_energies_of_other_low_spins_over_this_one_kJ_per_mol": {"singlet": {"ωB97M-V": 11.2, "PBE0-D3(BJ)": 12.7, "r²SCAN-D4": -15.0, "ωB97M(2)": -70.0}}, "starts_relaxed": {"by the learned potential": 34, "by DFT, until clearly higher": 2}, "in_PBE0-D3(BJ)": {"bonds_to_the_centre": [{"ligand": "Me", "count": 2, "distances_Å": {"Ni–C": 1.938}, "bond_order": 0.72, "relaxed_force_constant_N_per_m": 203, "ligand's_intrinsic_charge_e": -0.49}], "angles_degrees": {"C–Ni–C": [140]}, "centre's_charge_e": {"intrinsic": 0.98, "Bader": 0.78}, "centre's_intrinsic_spin_population": 1.7, "dipole_moment_D": 1.23, "highest_filled_level_eV": -6.49, "orbital_gap_eV": 3.8, "zero_point_energy_kJ_per_mol": 181.2, "entropy_at_298_K_J_per_mol_K": 321, "strongest_harmonic_infrared_bands_[cm⁻¹,km/mol]": [[547, 28], [566, 35], [627, 41], [661, 32], [3102, 29]], "atoms_Å": "Ni 0.000 0.000 0.000; C -0.277 -1.916 -0.101; H -0.962 -2.233 0.695; H 0.663 -2.458 0.023; H -0.717 -2.196 -1.061; C 0.991 1.415 -0.878; H 0.729 1.478 -1.936; H 2.068 1.247 -0.795; H 0.759 2.380 -0.411"}}, {"species": "cod", "name": "1,5-cyclooctadiene", "formula": "C8H12", "smiles": "C1=C\\CC/C=C\\CC/1", "spin": "singlet"}], "notes_on_the_results": {"doubts": ["ωB97M-V's reaction energy is 90 kJ/mol below CCSD(T)'s 242 (both electronic), so the main value is unsure.", "The reaction energy by ωB97M(2) lies 96 kJ/mol outside the range of ωB97M-V, PBE0-D3(BJ) and r²SCAN-D4. Either side may be wrong, as where one determinant describes a species badly.", "The methods disagree on the spin of NiMe2: the singlet is lower in r²SCAN-D4 and ωB97M(2). Every value is for the triplet.", "CCSD(T) is unsure for NiMe2(cod), whose T1 diagnostic is 0.044.", "CCSD(T) is unsure for NiMe2, whose T1 diagnostic is 0.046."]}, "run_times": ["search over shapes, conformers and spins, with the learned potential OrbMol-v2, 3 runs (9 to 29 atoms): 30 to 569 s each on 4 vCPUs (AMD EPYC).", "PBE0-D3(BJ) relaxations and vibrations, in the DFT code (29 atoms): 1,141 s on 16 vCPUs (AMD EPYC).", "single points in four functionals, with PBE0's charges and bond orders, in the DFT code (29 atoms): 564 s on 16 vCPUs (AMD EPYC).", "PBE0-D3(BJ) relaxations and vibrations, in the DFT code (9 atoms): 301 s on 4 vCPUs (AMD EPYC).", "single points in four functionals, with PBE0's charges and bond orders, in the DFT code, 2 runs (9 atoms): 190 to 328 s each on 4 vCPUs (AMD EPYC).", "PBE0-D3(BJ) relaxations and vibrations, in the DFT code (20 atoms): 44 s on 8 vCPUs (AMD EPYC).", "single points in four functionals, with PBE0's charges and bond orders, in the DFT code (20 atoms): 51 s on 8 vCPUs (AMD EPYC).", "CCSD(T) in a triple-zeta basis, and MP2 in a quadruple-zeta one, in the DFT code (29 atoms): 75 s on one H200.", "CCSD(T) in a triple-zeta basis, and MP2 in a quadruple-zeta one, in the DFT code (9 atoms): 616 s on 8 vCPUs (Intel Xeon).", "CCSD(T) in a triple-zeta basis, and MP2 in a quadruple-zeta one, in the DFT code (20 atoms): 336 s on 16 vCPUs (AMD EPYC).", "PBE0-D3(BJ) single points of the two unrelaxed fragments, in the DFT code (9 atoms): 15 s on 8 vCPUs (AMD EPYC)."]}